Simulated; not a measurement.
{"formula": "CaRuO4", "space_group": "P-1", "property": "relaxed structure and formation energy", "method": {"name": "r²SCAN", "program": "dft", "known_error": "On oxides and halides in our tests, it missed measured formation enthalpies by 0.07 eV per atom and volumes by 1% on average. Its competing phases and elements may have used one too. Put on one zero, their energies agreed within 0.13 meV per atom in nine of ten, but about one magnetic run in fifty ended in another state."}, "notes": ["A learned potential took the relaxation's first steps, and DFT finished it. No distortion of lower symmetry was looked for, except any that an order of spins or orbitals brings, so the crystal may be unstable against one.", "The hull is built from a list of measured and predicted phases of these elements, in the same method. Most of those were relaxed by a learned potential and then loosely by DFT, which in a few left the potential's cell as it was.", "In our tests the cohesive energies of 22 transition metals missed by 0.4 eV per atom on average, and a compound carries its elements' errors in proportion.", "A label such as O1 counts that element's sites, in the structure's order.", "The formation energy is relative to fcc Ca, hcp Ru and O₂ molecules.", "Its gap is called direct or indirect in the zone of the magnetic cell, which is twice as large as the crystal's primitive cell and folds its bands.", "The calculation leaves out spin–orbit coupling, which is strong on Ru, and can change or remove the moments, and with them the order and any gap.", "r²SCAN can choose the wrong magnetic order, or give one to a crystal that really has none."], "caution": "Some of these results are doubtful; see the notes after them.", "values": {"formation_energy_eV_per_atom": -1.806, "energy_above_hull_meV_per_atom": 14, "cohesive_energy_eV_per_atom": 5.1, "band_gap_eV": 0.96, "gap_is_direct": false, "least_direct_gap_eV": 0.97, "density_g_per_cm3": 4.45, "volume_Å3_per_atom": 12.77, "magnetic_order": "antiferromagnetic", "kind_of_order_is_decided_in_this_method": true, "net_moment_μB_per_formula_unit": 0.0, "dimensions_of_bonding": 3, "is_polar": false, "nearest_neighbours_Å": {"Ru–O": 1.76, "Ca–O": 2.39}, "neighbours": {"Ca": "8 O at 2.39 to 2.61 Å [CaO₈ triangular dodecahedron]", "Ru": "5 O (4 at 1.76 to 1.82 and 1 at 2.26 Å) [distorted RuO₅ trigonal bipyramid; 2 more O at 3.01 to 3.09 Å]", "O1": "1 Ru at 1.78 Å and 2 Ca at 2.39 Å", "O2": "1 Ru at 1.80 Å and 2 Ca at 2.40 and 2.41 Å", "O3": "1 Ru at 1.76 Å and 2 Ca at 2.39 and 2.48 Å", "O4": "2 Ru at 1.82 and 2.26 Å (103° apart) and 2 Ca at 2.56 and 2.61 Å"}, "shortest_distances_of_other_pairs_Å": {"Ru–Ru": 3.2, "Ca–Ru": 3.48, "Ca–Ca": 3.73}, "lowest_mixture_of_other_formulas": [{"formula": "Ca2Ru2O7", "space_group": "Ima2", "share_of_atoms": 0.917, "formation_energy_eV_per_atom": -1.983, "structure_is_by_analogy": true}, {"formula": "O2", "space_group": "C2/m", "share_of_atoms": 0.083, "formation_energy_eV_per_atom": -0.028, "structure_is_from": "the Materials Project"}], "energy_above_that_mixture_meV_per_atom": 14}, "structure": {"cell": {"a": 5.057, "b": 5.333, "c": 6.475, "alpha": 111.15, "beta": 107, "gamma": 93.1}, "sites": [["Ca", "2i", 0.1125, 0.352, 0.2359], ["Ru", "2i", 0.3864, 0.1353, 0.7136], ["O", "2i", 0.1267, 0.3006, 0.5902], ["O", "2i", 0.2209, 0.058, 0.9002], ["O", "2i", 0.2961, 0.6467, 0.0876], ["O", "2i", 0.452, 0.7981, 0.5565]], "relaxed_in": "r²SCAN", "before_relaxation": {"source": "a calculated one from the Alexandria database", "space_group": "I4_1/a", "origin_choice": 2, "cell": {"a": 5.259, "c": 11.71}, "sites": [["Ca", "4a", 0, 0.25, 0.125], ["Ru", "4b", 0, 0.25, 0.625], ["O", "16f", 0.1497, 0.002, 0.7075]]}}, "notes_on_the_results": {"notes": ["The crystal's relaxation began in space group I4_1/a with 12 atoms in the primitive cell, and didn't keep that symmetry.", "Through its 8 O, Ca shares edges with 4 Ca and 2 Ru, and corners with 6 Ru. Through its 5 O, Ru shares edges with 2 Ca and 1 Ru, and corners with 6 Ca.", "Another structure of this formula, one from OQMD in space group Pbcn, lies 10 meV per atom below the crystal. That structure has a formation energy of −1.816 eV per atom and 13.1 Å³ per atom, and is listed with 24 atoms in its primitive cell. On its own mesh of k-points, that structure's gap is 0.8 eV in r²SCAN (a full calculation may find another magnetic order, and a gap that differs by about 1 eV).", "Without a U, the gap in r²SCAN of a compound with moments on an open d shell can be several times too narrow."]}, "run_times": {"relaxation_and_ground_state": ["The learned potential PET-MAD, first guess at the structure, which DFT may not use (12 atoms): 11 s on 4 vCPUs (Intel Xeon).", "r²SCAN single point, 6 runs (12 atoms): from 5 s (128 k-points, light settings) to 17 s (256 k-points, spin-polarised) on 4 vCPUs (AMD EPYC), summing to 63 s.", "r²SCAN single point, 10 runs (24 atoms, spin-polarised): from 9 s (64 k-points, light settings) to 34 s (128 k-points) on 16 vCPUs (AMD EPYC), summing to 2.6 min.", "r²SCAN relaxation, 5 runs (spin-polarised): from 6 s (12 atoms, 128 k-points, 5 steps) to 44 s (24 atoms, 80 k-points, 13 steps) on 16 vCPUs (AMD EPYC), summing to 2.5 min.", "r²SCAN single point with band energies, 2 runs (24 atoms, 128 k-points, spin-polarised): 24 s (bands at 38 k-points) and 65 s (bands at 235 k-points) on 16 vCPUs (AMD EPYC).", "Together these used 1.8 vCPU-hours."]}}